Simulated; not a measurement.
{"formula": "TaRuP", "space_group": "Pnma", "property": "optical response and colour of a metal", "method": {"name": "r²SCAN", "program": "dft", "known_error": "In our tests on 21 metals, its reflectance near 633 nm missed the measured one by 4 percentage points in the median, but by 19 to 28 in copper, TiN and AuAl₂, and in an earlier test by 38 in VN."}, "notes": ["The spectrum is that of independent particles, without local fields or spin–orbit coupling. The free electrons' damping isn't calculated, but taken as 0.1 eV. The transitions between bands are smeared by 0.1 eV, and their lifetimes, which would smooth peaks and dips, are left out.", "A reflectance is a flat surface's at normal incidence, and the colour is that of its mirror reflection in daylight. They and ε are means over polarisations. The film is free-standing and has that mean ε, and the sunlight is AM1.5G. The sphere is far smaller than the wavelength, and a value for a range is a mean over photon energy.", "The lowest plasmon is taken as the first energy at which ε₁ rises through zero with an ε₂ under 2, or under 5 if that zero is sharp. The strongest peak of energy loss can lie far higher. Over 8 eV ε₁ often grazes zero, so the plasmon can be many eV wide, and another zero could have counted. Its energy hasn't been tested against measurement."], "structure": {"cell": {"a": 6.301, "b": 3.711, "c": 7.162}, "sites": [["Ta", "4c", 0.0244, 0.25, 0.1718], ["Ru", "4c", 0.1451, 0.25, 0.5636], ["P", "4c", 0.2678, 0.25, 0.8753]], "relaxed_in": "r²SCAN", "starting_structure": "a calculated one from the Materials Project"}, "values": {"unscreened_plasma_energy_of_free_electrons_eV": 2.07, "least_unscreened_plasma_energy_over_polarisations_eV": 1.62, "polarisation_of_plasmon_and_onset": "along b", "lowest_plasmon_eV": 22.46, "interband_onset_eV": null, "reflectance_percent": {"450 nm": 55, "550 nm": 55, "633 nm": 57, "650 nm": 58}, "permittivity_at_633_nm": {"ε1": 10, "ε2": 30}, "interband_ε2": {"0.5 eV": 28, "0.75 eV": 24, "1 eV": 27, "1.25 eV": 32, "1.5 eV": 34, "2 eV": 29, "3 eV": 21, "5 eV": 11}, "colour_CIELAB": {"L*": 79, "a*": 1, "b*": 1, "C*": 2}, "sunlight_absorbed_by_an_opaque_piece_percent": 44, "daylight_through_a_10_nm_film_percent": 15, "width_of_hyperbolic_range_eV": 0.0, "absorption_of_a_small_sphere_in_water_um2_per_um3": {"400 to 700 nm": 9.3, "700 to 1350 nm": 2.5}, "mean_interband_ε2_from_800_to_2500_nm": 29}, "ground_state": {"method": "r²SCAN", "program": "dft", "energy_above_hull_meV_per_atom": 0, "magnetic_order": "none"}, "notes_on_the_results": {"notes": ["The DFT code found the electrons' ground state again for the spectrum, with its own PAW datasets, at the structure that an earlier build had relaxed. The spectrum's ε₁ includes, at each photon energy, the part from the empty bands above those that are summed, and from the atoms' cores where their datasets allow that.", "The free electrons' plasma energy is 2.07 eV (2.3 along a, 2.3 along b and 1.6 along c). The plasmon is given for light polarised along b, where the crystal conducts best. That polarisation's ε₁ first rises through zero at 0.26 eV, but with an ε₂ of 63 that is too damped to count as a plasmon. The lowest zero that is sharp, or has little loss, is the plasmon at 22.46 eV.", "Up to 8 eV, the mean ε₂ of the transitions between bands has a local peak of 35 at 1.6 eV. For light polarised along b, the ε₂ of the transitions between bands is already over 1 at 0.3 eV, the lowest energy that is looked at, so no onset is given. A clear window, in which it stays under 1 just above the plasmon, is looked for only where the plasmon lies under 5 eV.", "At 633 nm, depending on the polarisation, it reflects 53% along a, 60% along b and 57% along c, a contrast of 7 points.", "The absorption of a small sphere of it in water has no strong, clear peak between 0.5 and 5 eV, but rises to 42 μm² per μm³ by 5 eV. The sphere's plasmon needs ε₁ near −3.5 and a small ε₂.", "From 3.41 eV to 6.91 eV, ε₁ is negative for one polarisation and positive for another, and that is the widest of several such stretches. But to count as hyperbolic it has to be larger in size than ε₂ in both, and no such range is 0.05 eV wide. Within that stretch it comes nearest at 4.98 eV, where ε is −0.28 + 13i along a, 3.3 + 10i along b and −3.3 + 10i along c.", "ε₁ only grazes zero at the plasmon of 22.46 eV, so a small change in ε₁ would remove that crossing. At energies just above the plasmon it stays under 0.04, and it turns negative again at 22.77 eV. Its widest positive stretch after that is from 23.11 eV to 23.38 eV."]}, "run_times": {"this_property": ["r²SCAN single point with independent-particle optics (12 atoms, 360 k-points, 95 empty bands, k·p interpolation between 180 of the k-points): 3.3 min on 16 vCPUs (Intel Xeon)."]}}